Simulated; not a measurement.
{"formula": "Nb2OF8", "space_group": "P2/c", "property": "point defect", "of": {"defect": "O vacancy"}, "method": {"name": "r²SCAN+rVV10 supercell at one k-point, searched from several starting structures in PBEsol, corrected for its size, and set against HSE06's band edges", "program": "VASP 6.6.1, with our DFT code for the band edges and the permittivity, and pydefect 0.10.1 for the correction", "known_error": "Seven anion vacancies' levels were 0.6 eV from measured ones on average; formation energies were 0.5 eV off for Schottky and Frenkel pairs, nearly all in halides, and a like calculation of neutral oxygen vacancies was 0.8 eV off."}, "notes": ["Charges from +2 to 0 were calculated, in a supercell of 88 atoms whose images lie 9.9 Å apart. There, at one mean-value k-point, away from Γ, VASP relaxed seven defect structures with PBEsol, and then, with r²SCAN+rVV10, the best at each charge that the defect held. A relaxation stops, often at its first step in the second functional, once it is predicted to gain under 4 meV more in the first or 8 meV in the second, and that gain is counted. One that runs out of steps may have up to 50 meV left. The size correction (after Kumagai and Oba) uses a static permittivity of 5.1 to 8.0 by axis.", "Only the nearest neighbours are listed, so longer bonds may be left out.", "The remaining notes are on the crystal's structure and ground state.", "In a wide-gap oxide of Ti, V, Nb, Ta, Mo or W, the gap in r²SCAN+rVV10 is typically 0 to 15% below the measured edge of absorption, by our tests."], "caution": "Some of these results are doubtful; see the notes after them.", "values": {"stable_charges": null, "transition_levels": null, "formation_energy_with_fermi_level_at_valence_band_top_eV": null, "formation_energy_with_fermi_level_in_mid_gap_eV": null}, "structure": {"cell": {"a": 8.514, "b": 4.965, "c": 15.336, "beta": 105.94}, "sites": [["Nb", "4g", 0.036, 0.0937, 0.1538], ["Nb", "4g", 0.422, 0.2376, 0.6197], ["O", "4g", 0.2048, 0.06, 0.6277], ["F", "2e", 0, 0.8149, 0.25], ["F", "2f", 0.5, 0.9249, 0.25], ["F", "4g", 0.0197, 0.4261, 0.0987], ["F", "4g", 0.1374, 0.069, 0.9286], ["F", "4g", 0.1485, 0.2335, 0.2775], ["F", "4g", 0.3273, 0.3804, 0.5074], ["F", "4g", 0.3518, 0.5175, 0.682], ["F", "4g", 0.3656, 0.3508, 0.8595], ["F", "4g", 0.4642, 0.105, 0.081]], "relaxed_in": "r²SCAN+rVV10", "starting_structure": "a calculated one from the Materials Project"}, "ground_state": {"method": "r²SCAN+rVV10", "program": "our DFT code", "energy_above_hull_meV_per_atom": 42, "magnetic_order": "none"}, "notes_on_the_results": {"notes": ["The band edges are HSE06's, by our DFT code, 6.4 eV apart. Aligned by the mean electrostatic potential, HSE06's valence-band top lies 0.87 eV below r²SCAN+rVV10's, and its conduction-band bottom 0.43 eV above r²SCAN+rVV10's, whose gap is 5.08 eV with the supercell's settings. Unless it is said below, a deep level stays put while those edges move, so its depth changes by that edge's shift.", "The defect's levels aren't settled, since at a charge of +2 and 0 a run didn't finish or didn't settle.", "The study goes on without counting those runs of the defect, so none of the numbers below is settled. That leaves no calculated state at a charge of +2, though one there may be stable. It may lie far lower, so any formation energy below may be far too high, and any charge beyond those that were calculated is a guess. As the Fermi level rises through the gap, the defect's charge goes from +1 to 0. (+1/0) lies 4.65 eV above the valence-band top and 1.73 eV below the conduction-band bottom.", "At a charge of +1, with one unpaired electron and 84% of the atoms' spin on two Nb, one F atom nearby moves 1.5 Å towards the site, and then has 1 Nb at 1.87 Å, while 8 other F atoms move 0.9 to 1.4 Å. At a charge of 0, one F atom nearby moves 1.4 Å towards the site, and then has 1 Nb at 1.88 Å, while 7 other F atoms move 0.7 to 1.2 Å.", "Formation energy, not settled: −0.38 eV with the Fermi level in mid-gap (−3.57 eV at the valence-band top and 1.08 eV at the conduction-band bottom), under the conditions of growth that favour the defect most, with a chemical potential, counted from the element at 0 K, of −3.89 eV for O, in equilibrium with solid NbF₅ from the Materials Project, solid NbOF₃ from our own calculations and solid Nb₂F₅ from the Materials Project. Under the conditions that favour it least, it costs 2.79 eV more. Where the energy is below zero, the defect would form until it had moved the Fermi level. These energies put the crystal 42 meV per atom above its competing phases of other formulas, so it is taken as level with them, which narrows the chemical potentials' range or fixes them.", "At a charge of 0 the defect can capture a hole from the valence-band top, which frees 4.65 eV. Its luminescence isn't settled, since its levels aren't, so these numbers are only for information. The atoms then move, by 6.0 amu^½ Å in mass-weighted distance, and give 1.54 eV to phonons, so the emission peaks at 3.11 eV. Of that relaxation, 0.41 eV is the correction for the cell's size, mostly for the ions' polarisation beyond it. The motion and its forces are only those within the cell. By the forces that set off that motion, the phonons' mean energy is 47 meV, and so the Huang–Rhys factor is 33. That makes the band 0.63 eV wide at half its height in the cold, and 0.75 eV at 300 K. The two states' parabolas cross 1.6 eV up, which is the classical barrier to capture without light. Any error in HSE06's gap passes into these energies.", "At a charge of +2 and 0 at least one starting structure didn't settle, or rearranged the whole cell, and is left out. No run was made at a negative charge, since the search stops where PBEsol shows no level of the defect's own for more electrons, so such a state isn't ruled out.", "The remaining notes are on the crystal's structure and ground state.", "The crystal's relaxation moved far from the starting structure."]}, "run_times": {"this_property": ["Our DFT code, r²SCAN single point (44 atoms, 18 k-points): 27 s on 4 vCPUs (Intel Xeon 6975P-C).", "Our DFT code, r²SCAN single point (44 atoms, 64 k-points): 20 s on 16 vCPUs (AMD EPYC).", "Our DFT code, r²SCAN single point with band energies, 4 runs (44 atoms): from 12 s (18 k-points, bands at 11 k-points) to 29 s (18 k-points, bands at 60 k-points) on 16 vCPUs, summing to 83 s.", "Our DFT code, HSE06 single point with band energies (44 atoms, 8 k-points, bands at 2 k-points): 2.2 min on 16 vCPUs (AMD EPYC).", "Our DFT code, r²SCAN DFPT Γ-point phonons, permittivity and Born charges with their ground state (44 atoms, 18 k-points, further k-points of its own for the field's response): 3.5 min on 16 vCPUs (Intel Xeon).", "pydefect, finite-size charge corrections, 5 runs: 2 to 3 s each on 4 vCPUs (AMD EPYC), summing to 12 s.", "Its runs, timed or not, include those on the perfect crystal, and any on an element, but not those behind its hull of competing phases."]}}